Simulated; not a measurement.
{"formula": "K2Sn5Cl12", "space_group": "C2/m", "property": "electric field gradients and quadrupole couplings", "method": {"name": "r²SCAN+rVV10", "program": "dft", "known_error": "In our tests on 74 crystals, 83 quadrupole couplings of various elements lay typically 10% from the measured ones, and within 25% four times in five, though small ones can be far off."}, "notes": ["The gradients are for atoms at rest. Vzz is the tensor's principal value of largest size. A coupling is the size of eQVzz/h, for the isotope's tabulated quadrupole moment Q (Stone, IAEA, INDC(NDS)-0833, 2021). A site's number counts its element's sites in the structure's order.", "Spin–orbit coupling is left out, which can move the gradients at and beside Sn. In our tests it moved some heavy elements' by next to nothing, and Bi's in Bi₂Se₃ by over half.", "The remaining notes are on the crystal's structure and ground state.", "The gap of a halide in r²SCAN+rVV10 is typically 25 to 35% too narrow, by our tests."], "caution": "Some of these results are doubtful; see the notes after them.", "structure": {"cell": {"a": 15.578, "b": 9.256, "c": 8.127, "beta": 110.54}, "sites": [["K", "4g", 0, 0.2358, 0], ["Sn", "2c", 0, 0, 0.5], ["Sn", "4i", 0.2715, 0, 0.0791], ["Sn", "4i", 0.3356, 0, 0.5943], ["Cl", "4i", 0.1006, 0, 0.8766], ["Cl", "4i", 0.4928, 0, 0.2277], ["Cl", "8j", 0.119, 0.2044, 0.4431], ["Cl", "8j", 0.2007, 0.3228, 0.1373]], "relaxed_in": "r²SCAN+rVV10", "starting_structure": "a calculated one from the Alexandria database"}, "values": {"sites": {"K": {"Vzz_1e21_V_per_m2": 0.8, "asymmetry": 0.64, "isotope": "39K", "quadrupole_coupling_size_MHz": 1.17, "highest_NQR_line_MHz": 0.625}, "Sn1": {"Vzz_1e21_V_per_m2": 9.0, "asymmetry": 0.16}, "Sn2": {"Vzz_1e21_V_per_m2": -17.6, "asymmetry": 0.01}, "Sn3": {"Vzz_1e21_V_per_m2": 12.3, "asymmetry": 0.99}, "Cl1": {"Vzz_1e21_V_per_m2": 12.0, "asymmetry": 0.3, "Vzz_axis": "at 12° to its shortest bond (to Sn)", "isotope": "35Cl", "quadrupole_coupling_size_MHz": 23.6, "highest_NQR_line_MHz": 12.0}, "Cl2": {"Vzz_1e21_V_per_m2": 13.5, "asymmetry": 0.19, "Vzz_axis": "towards a neighbouring Sn", "isotope": "35Cl", "quadrupole_coupling_size_MHz": 26.8, "highest_NQR_line_MHz": 13.5}, "Cl3": {"Vzz_1e21_V_per_m2": 9.84, "asymmetry": 0.12, "Vzz_axis": "at 15° to its shortest bond (to Sn)", "isotope": "35Cl", "quadrupole_coupling_size_MHz": 19.4, "highest_NQR_line_MHz": 9.74}, "Cl4": {"Vzz_1e21_V_per_m2": 9.08, "asymmetry": 0.98, "isotope": "35Cl", "quadrupole_coupling_size_MHz": 17.9, "highest_NQR_line_MHz": 10.3}}}, "ground_state": {"method": "r²SCAN+rVV10", "program": "dft", "energy_above_hull_meV_per_atom": 69, "magnetic_order": "none"}, "notes_on_the_results": {"notes": ["By Löwdin's projections, Cl1's p orbital along the axis of Vzz holds 1.67 electrons, and the two across it 1.92 each on average; Cl2's p orbital along the axis of Vzz holds 1.66 electrons, and the two across it 1.93 each on average; Cl3's p orbital along the axis of Vzz holds 1.70 electrons, and the two across it 1.92 each on average. These counts move charge from anions to cations, so they compare only between sites with like neighbours, and to about 0.03 electron. In our tests such counts followed large changes of a gradient, but not always those of about 10%.", "Where the asymmetry is near 1, Vzz's sign and axis say little.", "The remaining notes are on the crystal's structure and ground state.", "The crystal's relaxation moved far from the starting structure.", "Learned potentials relaxed some other structures of this formula and put them higher, and DFT didn't calculate them, so one may still be lower."]}, "run_times": {"this_property": ["r²SCAN+rVV10 single point with electric field gradients (19 atoms, 64 k-points): 13 s on 16 vCPUs (Intel Xeon).", "r²SCAN+rVV10 single point (19 atoms, 64 k-points): 18 s on 16 vCPUs (Intel Xeon).", "Together these used 8.3 vCPU-minutes."]}}